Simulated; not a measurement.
{"molecule": "YF3", "what": "The cross section and rate for the ionisation of yttrium trifluoride by electrons, with its polarisability, in the gas", "formula": "F3Y", "about": "Each species is calculated as one molecule in vacuum, in its lowest form found. Molecules are chosen to fill series, and some have never been made.", "series": ["The ions of MF3, in the gas", "The ions of YX3, in the gas", "The ions of YFₙ, in the gas", "The ions of YF₃₋ₙClₙ, in the gas"], "method": {"structure": "The lowest form found of the neutral, a singlet, from starts that the learned potential OrbMol-v2 proposed. It was relaxed in ωB97X-D3(BJ), in PySCF.", "cross_section": "The binary-encounter-Bethe (BEB) model of Kim and Rudd (Phys. Rev. A 50, 3954), a formula with no fitted constant, on the binding and kinetic energies of Hartree–Fock orbitals from PySCF 2.15.1. Those are in def2-TZVP. The level with the largest share (100%) of the orbital that ωB97X-D3(BJ)'s ion lacks is moved to ωB97M-V's vertical ionisation energy, as is any that lies above that, and the others keep Hartree–Fock's energies, which are often too deep. The rates depend strongly on those levels, so they're rougher than the peak. It's the total over all the ions that a collision gives, but leaves out excitation followed by autoionisation. Orbitals of like energies are listed together. Atoms beyond Ne have that basis uncontracted, and SBKJC core potentials, after Huo and Kim (Chem. Phys. Lett. 319, 576). Ionisation from those cores is left out.", "on_G₀W₀'s_levels": "The same sum, on ωB97X-D3(BJ)'s orbitals in that basis, with their binding energies from PySCF's G₀W₀ (density-fitted, by analytic continuation), and with no level moved. Each estimates a band of the photoelectron spectrum, without spin–orbit coupling, though beyond about 20 eV a real band often breaks up into satellites. Levels that DFT puts deeper than 40 eV only keep DFT's energies, and are marked so. A level's make-up is Löwdin's, in the free atoms' orbitals.", "dipole_and_polarisability": "ωB97M-V without its VV10 term, in PySCF, with all electrons in x2c-TZVPPall and diffuse functions. The polarisability is the electronic part alone, from the dipole in small static fields."}, "checks_against_measurements": ["On 1 measured peak cross section of a transition metal's compound, BEB on Hartree–Fock's levels is off by 0.30 Å² (2.0%), but that is too few to judge. BEB on G₀W₀'s levels is off by 9.7%.", "The rates, and the cross sections away from the peak, aren't checked.", "On 23 measured first photoelectron bands of transition metals' compounds (mostly closed shells), G₀W₀ is off by a mean of 0.25 eV (2.6%) and at most 0.7 eV, which passes the limit of 5% that was set beforehand. Their deeper levels aren't checked.", "On 16 measured polarisabilities (of hydrides, halides, three metallocenes and OsO4), ωB97M-V is off by a mean of 0.31 Å³ (3.6%), which passes the limit of 6% that was set beforehand, as do its trends. It had no case like this one, so this counts as unchecked."], "vertical_ionisation_energy_eV": {"ωB97M-V": 13.46, "PBE0-D3(BJ)": 12.85, "r²SCAN-D4": 12.29, "B2GP-PLYP-D3(BJ)": 13.4, "CCSD(T)": 13.8}, "Hartree–Fock_orbitals_[binding_eV,kinetic_eV,electrons]": [[15.7, 84.2, 4, "moved to the ionisation energy"], [16.1, 79.2, 8], [16.8, 79.2, 6], [35.3, 54.8, 4], [36.7, 36.7, 2], [40.7, 105.6, 2], [41.8, 88.8, 4], [61.8, 24.4, 2], [713.6, 1013.4, 6]], "BEB_cross_section_Å²": {"15 eV": 0.107, "20 eV": 1.06, "30 eV": 2.96, "50 eV": 5.07, "70 eV": 6.06, "100 eV": 6.56, "200 eV": 6.06, "500 eV": 4.01, "1000 eV": 2.55}, "its_peak": {"eV": 114, "Å²": 6.59}, "BEB_rate_coefficient_for_Maxwellian_electrons_m³_per_s": {"kT = 2 eV": {"value": 2.3e-17, "with_the_methods'_highest_and_lowest_ionisation_energies": [2e-17, 3.7e-17]}, "kT = 3 eV": {"value": 3.5e-16, "with_the_methods'_highest_and_lowest_ionisation_energies": [3.3e-16, 4.7e-16]}, "kT = 5 eV": {"value": 3.7e-15, "with_the_methods'_highest_and_lowest_ionisation_energies": [3.6e-15, 4.4e-15]}, "kT = 10 eV": {"value": 2.8e-14, "with_the_methods'_highest_and_lowest_ionisation_energies": [2.8e-14, 3.1e-14]}}, "on_G₀W₀'s_levels": {"G₀W₀_levels_[binding_eV,kinetic_eV,electrons,make-up]": [[13.8, 84.0, 8, "97% F 2p"], [14.3, 77.8, 4, "90% F 2p"], [14.7, 79.0, 6, "89% F 2p"], [32.1, 76.1, 4, "53% Y 4p, 43% F 2s"], [34.2, 36.5, 2, "100% Y 4p"], [35.1, 106.8, 2, "90% F 2s"], [36.5, 68.8, 4, "51% F 2s, 44% Y 4p"], [54.7, 24.5, 2, "98% Y 4s", "DFT's"], [672.2, 1012.9, 6, "100% F 1s", "DFT's"]], "BEB_cross_section_Å²": {"15 eV": 0.216, "20 eV": 1.66, "30 eV": 3.79, "50 eV": 6.15, "70 eV": 7.19, "100 eV": 7.64, "200 eV": 6.93, "500 eV": 4.53, "1000 eV": 2.87}, "its_peak": {"eV": 108, "Å²": 7.66}, "BEB_rate_coefficient_for_Maxwellian_electrons_m³_per_s": {"kT = 2 eV": 4e-17, "kT = 3 eV": 5.7e-16, "kT = 5 eV": 5.4e-15, "kT = 10 eV": 3.7e-14}, "agreement": "Its first level, at 13.71 eV, is 2% above ωB97M-V's vertical ionisation energy. Its peak is 16% above that on Hartree–Fock's levels, and its rate at kT = 3 eV is 62% above theirs."}, "in_ωB97M-V": {"dipole_moment_D": 0.0, "mean_polarisability_Å³": 4.56}, "atoms_in_ωB97X-D3(BJ)_Å": "Y 0.000 0.000 0.000; F 0.966 -1.175 -1.309; F 0.022 1.993 -0.234; F -0.988 -0.818 1.543", "run_times": ["ωB97X-D3(BJ) relaxations of a neutral species, with its vibrations, and its single points in four functionals and with spin–orbit coupling, and its ions at that structure, its Hartree–Fock orbitals and its dipole in small fields, in PySCF (4 atoms): 229 s on 4 vCPUs (AMD EPYC).", "ωB97X-D3(BJ) single points of a neutral and its cation, with the neutral's Hartree–Fock orbitals and G0W0 levels, in PySCF (4 atoms): 16 s on 4 vCPUs (AMD EPYC)."]}